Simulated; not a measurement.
{"formula": "Rb2BiWO4(PO4)", "space_group": "Ibca", "property": "effective masses", "method": {"name": "r²SCAN without spin–orbit coupling or phonons, as the bare bands' conductivity masses, averaged over each edge's carriers at 300 K", "program": "The DFT code and BoltzTraP2 26.3.1", "known_error": "Without spin–orbit coupling, masses in compounds of Tl, Pb, Bi, Po or At can be far off, and in our tests on two lead chalcogenides were about four times the measured ones or more."}, "notes": ["A carrier's mass is the harmonic mean over directions.", "The distance to the next band is the least at one k-point, among the states within 0.1 eV of the edge.", "Spin–orbit coupling on its heavy atoms can change the masses markedly.", "Values are capped at 50 mₑ. A heavier mass is only rough, and the interpolation's noise can make it far too light.", "Coordinates of k are in the reciprocal axes of the conventional cell.", "The remaining notes are on the crystal's structure and ground state.", "With spin–orbit coupling a gap in r²SCAN is usually too narrow, so it needn't be nearer the real one than the gap without."], "caution": "The crystal's structure or ground state is in some doubt; see the notes after the results.", "values": {"electron_mass_mₑ": 2.4, "electron_masses_by_direction_mₑ": {"along a": 1.4, "along b": 2.0, "along c": 47}, "electron_density_of_states_mass_mₑ": 2.9, "effective_density_of_conduction_states_at_300_K_per_cm3": 1.3e+20, "conduction_bottom_at": "Γ", "distance_to_the_next_conduction_band_eV": 0.05, "hole_mass_mₑ": 2.2, "hole_masses_by_direction_mₑ": {"along a": 0.8, "along b": 11, "along c": "over 50"}, "hole_density_of_states_mass_mₑ": 7.7, "effective_density_of_valence_states_at_300_K_per_cm3": 5.3e+20, "valence_top_at": "near k = (0.45, 0.03, 0.05)", "distance_to_the_next_valence_band_eV": 0.0}, "structure": {"cell": {"a": 7.1, "b": 12.523, "c": 20.531}, "sites": [["Rb", "16f", 0.0342, 0.082, 0.1575], ["Bi", "8d", 0.25, 0.3319, 0], ["W", "8e", 0, 0.25, 0.3371], ["P", "8d", 0.25, 0.073, 0], ["O", "16f", 0.0618, 0.1392, 0.7881], ["O", "16f", 0.0813, 0.15, 0.0099], ["O", "16f", 0.2017, 0.2166, 0.3859], ["O", "16f", 0.2245, 0.0007, 0.5593]], "relaxed_in": "r²SCAN", "starting_structure": "a calculated one from the Materials Project"}, "ground_state": {"method": "r²SCAN", "program": "dft", "energy_above_hull_meV_per_atom": 0, "magnetic_order": "none"}, "notes_on_the_results": {"notes": ["Holes, whose edge lies at a point near k = (0.45, 0.03, 0.05): 0.80 mₑ along a, 10.9 along b and over 1400 along c, with a harmonic mean of 2.22. Their density-of-states mass, with all bands and valleys, is 7.66 mₑ. At the edge's own wavevector, the next band lies 0.06 eV lower. Among the states within 0.1 eV of the edge, that vertical distance falls to zero.", "The remaining notes are on the crystal's structure and ground state.", "The ground state's band edges weren't searched for again with spin–orbit coupling, so its gap with that may be too wide.", "Without spin–orbit coupling, a wide gap in r²SCAN of an oxide of Bi is typically within about 10% of the measured edge of absorption."]}, "run_times": {"this_property": ["r²SCAN single point with band energies, 7 runs (52 atoms, 16 k-points): from 11 s (bands at 1 k-point) to 3.8 min (bands at 320 k-points) on 16 vCPUs (AMD EPYC), summing to 14 min.", "BoltzTraP2, band interpolation and Boltzmann transport (52 atoms, 12 bands, 585 irreducible k-points): 10 s on 4 vCPUs (Intel Xeon).", "Together these used 3.7 vCPU-hours."]}}